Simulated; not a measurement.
{"formula": "La3Ni2Ga7", "space_group": "R-3m", "property": "Bader charges", "method": {"name": "r²SCAN, with Bader's analysis of the density", "program": "our DFT code", "known_error": "In our tests on over 100 crystals, our DFT code's and VASP's mean charges of an element differed by 0.01 e in the median, and by about 0.3 e at most, in perchlorates, where our DFT code's match a calculation with all the electrons."}, "notes": ["Sites are numbered by element in the order of the structure's list, and are given only where an element's atoms differ by 0.05 e or more.", "A Bader charge is not an oxidation state: in a salt it's usually smaller, and in an alloy it also counts how the atoms share the space.", "Our own script averages the atoms' charges, and gives any maximum of the density on a bond between two like atoms of a non-metal or metalloid to those atoms.", "Electrons between the atoms, as in an electride, count as an atom's unless the density has a maximum there."], "values": {"mean_charges_e": {"La": 1.25, "Ni": -0.5, "Ga": -0.39}, "charges_of_unlike_sites_e": {"La1": 1.44, "La2": 1.15, "Ga1": -0.64, "Ga2": -0.35}, "mean_basin_volumes_Å3": {"La": 22.4, "Ni": 14.8, "Ga": 18.8}}, "structure": {"cell": {"a": 5.518, "c": 25.997}, "sites": [["La", "3a", 0, 0, 0], ["La", "6c", 0, 0, 0.1458], ["Ni", "6c", 0, 0, 0.3376], ["Ga", "3b", 0, 0, 0.5], ["Ga", "18h", 0.1617, 0.8383, 0.2594]], "relaxed_in": "r²SCAN", "starting_structure": "a calculated one from the Alexandria database"}, "ground_state": {"method": "r²SCAN", "program": "our DFT code", "energy_above_hull_meV_per_atom": 113, "magnetic_order": "none"}, "run_times": {"this_property": ["Our DFT code, r²SCAN single point with Bader charges (12 atoms, 500 k-points): 94 s on 4 vCPUs (Intel Xeon)."]}}